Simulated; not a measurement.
{"formula": "CaAu4In", "space_group": "Cmcm", "property": "plasma frequency and Fermi velocity", "method": {"name": "r²SCAN", "program": "The DFT code and BoltzTraP2 26.3.1", "known_error": "In our tests on 28 metals, its plasma frequencies missed the measured ones by 13% in the median and were mostly too high, most of all in the magnets Fe and FeSn, at 1.7 and 2.6 times the measured."}, "notes": ["BoltzTraP2 interpolated the bands from 1008 irreducible k-points. The sums over the Fermi surface are at 300 K, without spin–orbit coupling. The plasma frequency is Drude's, unscreened. All electrons are taken to have one mean free path λ, which isn't calculated. Correlations that make electrons heavier are left out."], "values": {"plasma_frequency_eV": 5.43, "rms_fermi_velocity_1e5_m_per_s": 8.74, "resistivity_times_mean_free_path_1e-16_ohm_m2": 15.2, "lowest_plasma_frequency_eV": 4.63, "highest_plasma_frequency_eV": 6.32, "resistivity_times_mean_free_path_along_best_axis_1e-16_ohm_m2": 11.3, "resistivity_times_mean_free_path_along_worst_axis_1e-16_ohm_m2": 21.3}, "structure": {"cell": {"a": 4.055, "b": 18.335, "c": 6.746}, "sites": [["Ca", "4c", 0, 0.403, 0.25], ["Au", "4a", 0, 0, 0], ["Au", "4c", 0, 0.5657, 0.25], ["Au", "8f", 0, 0.1554, 0.0445], ["In", "4c", 0, 0.741, 0.25]], "relaxed_in": "r²SCAN", "starting_structure": "a calculated one from the Alexandria database"}, "ground_state": {"method": "r²SCAN", "program": "dft", "energy_above_hull_meV_per_atom": 44, "magnetic_order": "none"}, "notes_on_the_results": {"notes": ["The plasma frequency is 6.32 eV along c, 5.20 along a and 4.63 along b, with a root mean square of 5.43. On their own k-mesh, these sums have 0.31 states per eV and atom at the Fermi level.", "The resistivity times λ is 11.3 × 10⁻¹⁶ Ω m² along c, 16.2 along a and 21.3 along b, with a harmonic mean of 15.2."]}, "run_times": {"this_property": ["r²SCAN single point with band energies, 8 runs (12 atoms, 200 k-points): from 16 s (bands at 71 k-points) to 69 s (bands at 320 k-points) on 16 vCPUs, summing to 3.7 min.", "BoltzTraP2, band interpolation and Boltzmann transport, 4 runs (12 atoms, 6 bands): from 10 s (71 irreducible k-points) to 14 s (1,008 irreducible k-points) on 4 vCPUs (Intel Xeon), summing to 45 s.", "Together these used 62 vCPU-minutes."]}}